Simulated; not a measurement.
{"formula": "ThOSe", "space_group": "P4/nmm", "property": "self-trapping of a carrier as a small polaron", "of": {"carrier": "electron"}, "method": {"name": "r²SCAN supercell at one k-point, searched from several distortions in PBEsol, with the carrier's self-interaction avoided by taking its energy from an orbital of the distorted, neutral cell and its forces from a run with a twentieth of it", "program": "VASP 6.6.1, with our DFT code for the permittivities", "known_error": "In 34 cases in oxides and halides, of which only three were free holes, it agreed with measurement on whether a carrier traps itself."}, "notes": ["The values leave out spin–orbit coupling.", "The remaining notes are on the crystal's structure and ground state.", "The gap in r²SCAN is typically 20 to 30% too narrow, by our tests.", "With spin–orbit coupling a gap in r²SCAN is usually too narrow, so it needn't be nearer the real one than the gap without."], "caution": "Some of these results are doubtful; see the notes after them.", "structure": {"origin_choice": 2, "cell": {"a": 4.038, "c": 7.071}, "sites": [["Th", "2c", 0.25, 0.25, 0.1876], ["O", "2a", 0.75, 0.25, 0], ["Se", "2c", 0.25, 0.25, 0.6384]], "relaxed_in": "r²SCAN", "starting_structure": "a measured one from the Crystallography Open Database"}, "values": {"trapping_energy_eV": 0.0}, "ground_state": {"method": "r²SCAN", "program": "our DFT code", "energy_above_hull_meV_per_atom": 0, "magnetic_order": "none"}, "notes_on_the_results": {"notes": ["The supercell has 48 atoms, and its images lie 10.7 Å apart. In that cell, at one mean-value k-point, away from Γ, VASP relaxed two starting distortions with PBEsol, in which none bound the electron, and then the likeliest of them with r²SCAN. In r²SCAN, at that k-point, the undistorted cell's lowest empty orbital is 89% on Th and 8% on Se, counting only what lies within spheres about the atoms, which would miss much of it if it is s-like.", "No self-trapped electron was found. From the likeliest starting structure it spread too far to count as localised in both functionals, even when the forces that it exerts on the atoms were artificially increased. So the trapping energy is given as 0. A large polaron, wider than the cell, isn't ruled out.", "A starting distortion around a single atom was calculated for Th, and for no other element. Much of the conduction-band bottom lies on Th, whose 5f levels r²SCAN puts too low, so the result is less certain than usual."]}, "run_times": {"this_property": ["Our DFT code, r²SCAN single point (6 atoms, 72 k-points): 6 s on 4 vCPUs (AMD EPYC).", "Our DFT code, r²SCAN DFPT Γ-point phonons, permittivity and Born charges with their ground state (6 atoms, 192 k-points, further k-points of its own for the field's response): 34 s on 16 vCPUs (AMD EPYC).", "pydefect, finite-size charge corrections: 2 s on 4 vCPUs (AMD EPYC)."]}}